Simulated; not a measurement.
{"property": "capture of carriers at a defect's level", "host": "wurtzite AlN", "formula": "AlN", "space_group": "P6_3mc", "defect": "Y on a site of Al next to Zr on a site of Al", "symbol": "Y_Al–Zr_Al", "level": "(+1/0)", "series": ["Capture at the levels of Y_Al–Zr_Al in wurtzite AlN", "Capture at the (+1/0) level of Y_Al in wurtzite AlN, alone and with a neighbouring defect", "Capture at the (+1/0) level of Zr_Al in wurtzite AlN, alone and with a neighbouring defect"], "method": "Every value is calculated by DFT, and not measured, in our plane-wave PAW DFT code. Each is under its method's name: the screened hybrid HSE06; DD-r²SCAN, which is r²SCAN with a share of 1/ε∞ = 0.236 of unscreened exact exchange; the middle-range hybrid HISS; or plain r²SCAN, whose gap is too narrow. The cell has 160 sites, on r²SCAN's lattice, with one mean-value k-point and smooth cutoffs centred on 480 eV (HSE06 and HISS) and 510 eV (DD-r²SCAN and r²SCAN). Each charge's start came from a search of many sites, shapes and spins in r²SCAN and HSE06, on an earlier build. HSE06 relaxed those starts. To find two states that a downhill path joins, one charge's structure is then given the other charge and relaxed. Each method relaxed both states at those spins, and followed each along the line through the minima, with closed shells kept unpolarised. Lower electronic states were searched for at both minima's structures, and not at the other points. The points take a looser SCF tolerance than the default, which moved a test's energy by under 0.2 meV. Where the carrier leaves its orbital on the defect, the difference of the two curves is extended as a straight line. Levels have Kumagai and Oba's correction (Phys. Rev. B 89, 195205), and count from that method's own band edges. The ions beyond the cell are added, as a second vibration that a point charge displaces, to the relaxation energies, Huang–Rhys factors, light, barriers and cross-sections. Cross-sections follow Alkauskas, Yan and Van de Walle (Phys. Rev. B 90, 075202), on each method's anharmonic curves. All take HSE06's electron–phonon coupling with the bands within 26 meV of the edge, uncorrected for the cell's charge, and a point charge's Sommerfeld factor at HSE06's harmonic mean mass. That analysis is by our own code. There is no spin–orbit coupling, dispersion term, vibrational entropy or narrowing of the gap by vibrations.", "lab_check": {"result": "This kind missed most of the marks that were set before it was compared with measurements. Only its levels passed. The figures are HSE06's, mostly for Si, Ge and GaN, and no gate oxide or silicon nitride was checked.", "levels": "Passed in HSE06 and DD-r²SCAN, and missed in the other two. 55 of 57 were found, and missed by 0.13 eV on average (10% of the gap), and by up to 0.67. DD-r²SCAN's missed by 0.13, HISS's by 0.18 and r²SCAN's by 0.28. Differences within a host missed by 0.14 eV, which is 90% of their mean size, though those over 0.2 eV had the right sign in 93% of pairs. The only three in oxides (Ga₂O₃ and ZnO) were all about 0.4 eV too shallow (34 to 71% of their depth). HSE06's gaps of GaN and AlN are 8% too narrow, and the other hybrids' 5 to 16% too wide. Oxides' gaps may be further off.", "relaxation_energies": "Missed. 20 were too large by 0.17 eV on average (53% of the measured mean), as an offset and not a factor, and the other hybrids' were larger still. In GaN about 0.07 eV of that comes from how the measured ones are defined. Changes within a host were good to 28%, and those over 0.1 eV had the right sign in 96% of pairs. Ten phonon energies were 37% too low, largely as they leave out the ions beyond the cell.", "light": "Missed. All 16 energies were too low, by 0.45 eV on average (17%; DD-r²SCAN's missed by 12% and HISS's by 11%) and by up to 1.3 in ZnO, though changes over 0.2 eV within a host all had the right sign. Ten widths in GaN were within 11% on average, but their order was unreliable.", "cross_sections": "Missed badly. 30 of 44 got a value. The 16 that release under three times their relaxation energy were off by a median factor of 10, and by up to 10⁵. The other 14 were off by a median factor of about 6,000, and by up to 10¹⁰ or more, nearly all too low, as were all 7 at attractive centres.", "barriers": "Missed. The cross-sections' own had a value for only 11, which missed by 0.02 eV on average, or as much as their size. Of the 16 classical barriers on the curves, 8 were under 0.1 eV, and the rest were 0.12 to 2.3 eV. So a high barrier or a small cross-section here doesn't show that the real capture is slow."}, "known_error": "A random sample, of 69 levels of 25 defects, was repeated in HSE06 in a cell about twice as large, at one k-point. In gaps over 2 eV the levels moved by 0.3% of the gap on average, the relaxation energies by 1.5% of their mean and the barriers by 5% of theirs. In narrower gaps those were 1.3%, 7% and 27%, the last mostly in a few cases. Cross-sections typically moved under twofold, but at worst by over 10⁵ (in Ge). By the later, fuller set of those repeats, about one in nine distances between the minima, and one in seven Huang–Rhys factors, moved by 10% or more. Searching 26 crossings in all coordinates changed their barriers by about 20% of their mean, and lowered 5 by over 0.1 eV. In a small cell, VASP's HSE06 repeated 172 sums of the two relaxation energies to 0.3% of their mean in the wider gaps, and to 0.5% in the narrower. In one more it ended in another electronic state, and was 55% higher. A barrier that rests on an extended curve is rough. Searching 61 defects again, with three times the random moves, found a lower state at 7 of their 183 stable charges (4%).", "definitions": "Q is the mass-weighted distance along the straight line from the higher charge's minimum (x = 0) to the lower's (x = 1). A charge's relaxation energy is its energy at the other's structure above its own minimum. Its phonon energy is from the cell's curvature along Q about that minimum, and its Huang–Rhys factor counts the phonons in its relaxation. A barrier on the curves is the least classical energy at which the two states meet, with the carrier at its band's edge. Tunnelling or a crossing off the line can make a real activation energy far lower, and a repulsive centre's field adds to it. Marcus's is (released − λ)²/4λ, for the mean relaxation energy λ, where the two are within twofold. A capture is inverted if it releases more than the final charge's relaxation energy. Light's energies are vertical ones, between the level and that band's edge. They're given where they lie in the gap and both charges keep the carrier on the defect, and don't show that it glows. A width is at half height, for a Gaussian. It takes one vibration along the line for all those in the cell, and so is narrower than they would give wherever soft and stiff ones both take part. A cross-section is for direct capture by many phonons alone, into one final structure, and is the coefficient over √(3kT/m), with the density-of-states mass. It leaves out capture through excited or hydrogen-like states, other vibrations, Auger capture and light, so a real one can be far larger. The carrier is taken to be in its band, though many oxides trap holes by themselves. A host's atom between the sites, with an empty site beside it, has sometimes just swung aside by about 1 Å, with its bonds whole. A small v is a vacancy.", "band_gap_eV": {"HSE06": 5.59, "DD-r²SCAN": 6.65, "HISS": 6.62, "r²SCAN": 4.91}, "level_above_valence_band_eV": {"HSE06": 4.34, "DD-r²SCAN": 4.84, "HISS": 4.83, "r²SCAN": 3.79}, "distance_between_the_minima_u½Å": {"HSE06": 1.73, "DD-r²SCAN": 1.7, "HISS": 1.7, "r²SCAN": 1.7}, "longest_move_of_an_atom_Å": {"HSE06": 0.14, "DD-r²SCAN": 0.14, "HISS": 0.14, "r²SCAN": 0.14}, "part_of_each_relaxation_energy_from_ions_beyond_the_cell_eV": 0.2, "states": [{"charge": 1, "net_spin_μB": 0, "structure_in_HSE06": "One Y lies on a 4-fold site of Al, with 5 N at 2.15 to 3.03 Å. One Zr lies on a 4-fold site of Al, with 5 N at 2.02 to 2.75 Å. Those two atoms are 3.27 Å apart.", "relaxation_energy_eV": {"HSE06": 0.76, "DD-r²SCAN": 0.82, "HISS": 0.84, "r²SCAN": 0.74}, "phonon_energy_meV": {"HSE06": 40, "DD-r²SCAN": 43, "HISS": 44, "r²SCAN": 40}, "Huang_Rhys_factor": {"HSE06": 16.0, "DD-r²SCAN": 16.0, "HISS": 16.0, "r²SCAN": 15.0}}, {"charge": 0, "net_spin_μB": 1, "structure_in_HSE06": "One Y lies on a 4-fold site of Al, with 5 N at 2.16 to 2.93 Å. One Zr lies on a 4-fold site of Al, with 5 N at 2.05 to 2.73 Å. Those two atoms are 3.15 Å apart.", "relaxation_energy_eV": {"HSE06": 0.72, "DD-r²SCAN": 0.78, "HISS": 0.8, "r²SCAN": 0.7}, "phonon_energy_meV": {"HSE06": 38, "DD-r²SCAN": 41, "HISS": 42, "r²SCAN": 38}, "Huang_Rhys_factor": {"HSE06": 15.0, "DD-r²SCAN": 16.0, "HISS": 16.0, "r²SCAN": 15.0}}], "electron_capture": {"reaction": "Y_Al–Zr_Al(+1) + e⁻ → Y_Al–Zr_Al(0)", "centre": "attractive", "energy_released_eV": {"HSE06": 1.26, "DD-r²SCAN": 1.8, "HISS": 1.79, "r²SCAN": 1.12}, "barrier_rests_on_an_extended_curve_in": "DD-r²SCAN and HISS", "barrier_on_the_curves_eV": {"r²SCAN": 0.07}, "Marcus's_barrier_eV": {"HSE06": 0.09, "DD-r²SCAN": 0.31, "HISS": 0.29, "r²SCAN": 0.05}, "emitted_light_eV": {"HSE06": 0.54, "DD-r²SCAN": 1.02, "HISS": 0.99, "r²SCAN": 0.42}, "its_width_at_0_K_eV": {"DD-r²SCAN": 0.5, "HISS": 0.51}, "absorbed_light_that_frees_the_carrier_eV": {"HSE06": 2.02, "DD-r²SCAN": 2.62, "HISS": 2.63, "r²SCAN": 1.86}, "doubts_on_the_cross_section": "An attractive centre often captures much faster through its hydrogen-like states.", "direct_multiphonon_cross_section_at_300_K_cm²": {"HSE06": 1.8e-16, "DD-r²SCAN": 1.7e-18, "HISS": 2.8e-18, "r²SCAN": 3.8e-16}, "its_range_among_the_hybrids_in_decades": 2.0, "in_HSE06": {"coupling_eV_per_u½Å": 0.006, "coupling_taken_at": "Y_Al–Zr_Al(0)", "Sommerfeld_factor_at_300_K": 11.0, "coefficient_at_300_K_cm³_per_s": 3.8e-09, "cross_section_cm²": {"150 K": 2.6e-16, "450 K": 1.7e-16}, "its_activation_energy_near_300_K_eV": -0.01}}, "hole_capture": {"reaction": "Y_Al–Zr_Al(0) + h⁺ → Y_Al–Zr_Al(+1)", "centre": "neutral", "energy_released_eV": {"HSE06": 4.34, "DD-r²SCAN": 4.84, "HISS": 4.83, "r²SCAN": 3.79}, "barrier_on_the_curves_eV": {"HSE06": "over 2.5", "DD-r²SCAN": "over 2.5", "HISS": "over 2.5", "r²SCAN": "over 2.5"}, "Marcus's_barrier_eV": {"HSE06": "over 2.5", "DD-r²SCAN": "over 2.5", "HISS": "over 2.5", "r²SCAN": "over 2.5"}, "emitted_light_eV": {"HSE06": 3.58, "DD-r²SCAN": 4.02, "HISS": 3.99, "r²SCAN": 3.05}, "its_width_at_0_K_eV": {"HSE06": 0.5, "DD-r²SCAN": 0.52, "HISS": 0.53, "r²SCAN": 0.49}, "absorbed_light_that_frees_the_carrier_eV": {"HSE06": 5.06, "DD-r²SCAN": 5.63, "HISS": 5.63, "r²SCAN": 4.49}, "doubts_on_the_cross_section": "In HSE06 the capture releases over three times its relaxation energy, where one vibration gives far too little, and other routes usually take over.", "direct_multiphonon_cross_section_at_300_K_cm²": {"HSE06": "under 1e-24", "DD-r²SCAN": "under 1e-24", "HISS": "under 1e-24", "r²SCAN": "under 1e-24"}, "in_HSE06": {"coupling_eV_per_u½Å": 0.024, "coupling_taken_at": "Y_Al–Zr_Al(+1)", "Sommerfeld_factor_at_300_K": 1.0}}, "agreement_between_methods": {"the_level_lies": {"in the gap's upper half": "HSE06, DD-r²SCAN, HISS and r²SCAN"}, "the_lower_barrier_on_the_curves_is": {"the electron's": "HSE06, DD-r²SCAN, HISS and r²SCAN"}, "the_electron's_capture_is": {"inverted": "HSE06, DD-r²SCAN, HISS and r²SCAN"}, "the_hole's_capture_is": {"inverted": "HSE06, DD-r²SCAN, HISS and r²SCAN"}, "range_of_λ_among_the_hybrids_as_percent_of_its_mean": 10}, "atoms_in_HSE06": {"orbital_that_takes_the_carrier": "By Löwdin's projections at x = 0.5 and one k-point, which can make like atoms differ, it has 59% on Zr1 (mostly d) and 12% on Y1 (mostly d), and 2% on the half of the atoms that is furthest from the defect.", "bonds_and_near_distances_that_change_most_Å_from_+1_to_0": ["N3–Zr1 2.028 → 2.136", "N4–Y1 3.029 → 2.932", "N4–Zr1 2.058 → 2.155", "N7–Y1 2.171 → 2.230", "Al2–N3 1.878 → 1.825", "N3–Al1 1.878 → 1.824"], "columns": "atom | place at x = 0, in Å from the defect's middle | move to x = 1, in Å | moments at x = 0 and 1, in μB | Bader charges likewise", "nearest_atoms": ["Y1 | 0.82 0.48 1.33 | -0.05 -0.03 -0.13 | 0.00 0.11 | 1.99 1.94", "Zr1 | -0.82 -0.48 -1.33 | -0.01 -0.01 -0.02 | 0.00 0.51 | 2.34 2.00", "N1 | -2.49 0.56 -1.80 | -0.02 0.05 0.02 | 0.00 0.01 | -2.26 -2.31", "N2 | -0.77 -2.45 -1.80 | 0.03 -0.05 0.02 | 0.00 0.01 | -2.26 -2.31", "N3 | -0.99 -0.57 0.69 | -0.08 -0.05 0.08 | 0.00 0.05 | -2.13 -2.22", "N4 | 0.93 0.54 -1.69 | 0.07 0.04 -0.03 | 0.00 0.05 | -2.27 -2.36", "N5 | 2.57 -0.57 0.67 | 0.01 -0.02 0.00 | 0.00 0.01 | -2.35 -2.36", "N6 | 0.80 2.52 0.67 | -0.01 0.03 0.00 | 0.00 0.01 | -2.35 -2.36", "N7 | 0.79 0.46 3.50 | -0.01 0.00 -0.07 | 0.00 0.00 | -2.35 -2.37", "Al1 | -2.40 0.46 1.37 | -0.01 -0.01 0.01 | 0.00 0.01 | 2.48 2.48", "Al2 | -0.81 -2.32 1.36 | -0.02 -0.01 0.02 | 0.00 0.01 | 2.48 2.48"]}, "curves_in_HSE06": {"columns": "x | Q in u½Å | the cell's energy in eV above its own minimum, of Y_Al–Zr_Al(+1) | of Y_Al–Zr_Al(0). Brackets mark a point that the curve leaves out, as one charge's electrons are changing their state there or before it, and a dash one that wasn't obtained.", "points": ["-2.01 | -3.48 | 2.612 | –", "-1.50 | -2.59 | 1.410 | –", "-1.00 | -1.73 | 0.610 | (1.960)", "-0.49 | -0.85 | 0.146 | 1.150", "0.00 | 0.00 | 0.000 | 0.521", "0.25 | 0.43 | 0.036 | 0.293", "0.50 | 0.87 | 0.143 | 0.130", "0.75 | 1.30 | 0.319 | 0.033", "1.00 | 1.73 | 0.560 | 0.000", "1.52 | 2.63 | 1.265 | 0.139", "2.08 | 3.61 | 2.316 | 0.597", "2.66 | 4.61 | 3.696 | 1.397", "3.27 | 5.67 | 5.462 | 2.598"]}, "host_crystal": {"primitive_cell_Å": ["3.1071 0.0000 0.0000", "-1.5536 2.6908 0.0000", "0.0000 0.0000 4.9789"], "supercell_matrix": [[-4, 0, 0], [1, -2, 2], [2, 5, 0]], "nearest_image_Å": 12.4, "means_over_directions_in_r²SCAN": {"optical_permittivity": 4.24, "static_permittivity": 8.23, "mean_longitudinal_optical_phonon_meV": 113}, "masses_of_one_band_and_valley_in_HSE06": {"electron": {"density_of_states": 0.3, "harmonic_mean": 0.3}, "hole": {"density_of_states": 1.6, "harmonic_mean": 0.64}}}, "run_times": ["HSE06 relaxation and search for lower electronic states in our DFT code, 3 runs (160 atoms): 17 to 21 s each on one H100.", "HSE06 in our DFT code: both charges' relaxations, the points of both curves, and the searches for lower electronic states (160 atoms): 123 s on one H100.", "HSE06 relaxation of the perfect supercell, and band edges in the primitive cell, in our DFT code (160 atoms): 16 s on one H200.", "HSE06 electron–phonon couplings with the band edges in our DFT code (160 atoms): 80 s on one H100.", "DD-r²SCAN in our DFT code: both charges' relaxations, the points of both curves, and the searches for lower electronic states (160 atoms): 161 s on one H100.", "DD-r²SCAN relaxation of the perfect supercell, and band edges in the primitive cell, in our DFT code (160 atoms): 17 s on one H200.", "HISS in our DFT code: both charges' relaxations, the points of both curves, and the searches for lower electronic states (160 atoms): 237 s on one H100.", "HISS relaxation of the perfect supercell, and band edges in the primitive cell, in our DFT code (160 atoms): 34 s on one H200.", "r²SCAN in our DFT code: both charges' relaxations, the points of both curves, and the searches for lower electronic states (160 atoms): 404 s on 32 vCPUs (Intel Xeon 6975P-C).", "r²SCAN relaxation of the perfect supercell, and band edges in the primitive cell, in our DFT code (160 atoms): 12 s on one H200."]}